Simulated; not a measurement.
{"formula": "C12H12BiI3N2", "space_group": "P-1", "property": "electric field gradients and quadrupole couplings", "method": {"name": "r²SCAN+rVV10", "program": "dft", "known_error": "In our tests on 74 crystals, 83 quadrupole couplings of various elements lay typically 10% from the measured ones, and within 25% four times in five, though small ones can be far off."}, "notes": ["The gradients are for atoms at rest. Vzz is the tensor's principal value of largest size. A coupling is the size of eQVzz/h, for the isotope's tabulated quadrupole moment Q (Stone, IAEA, INDC(NDS)-0833, 2021, and for Bi arXiv:2503.19488). A site's number counts its element's sites in the structure's order. The gradients are calculated with harder PAW data than usual, which can change the gradients at elements other than Bi by about a tenth.", "Spin–orbit coupling is left out, which can move the gradients at and beside Bi and I. In our tests it moved some heavy elements' by next to nothing, and Bi's in Bi₂Se₃ by over half.", "Our tests had no ²H, and no ¹⁴N in a molecule. Where water or a CH₃, NH₃ or NH₄ group turns, a measured coupling is an average, and can be far smaller.", "The remaining notes are on the crystal's structure and ground state.", "Without spin–orbit coupling, the gap in r²SCAN+rVV10 of a compound of Pb, Bi or Po can be far wider than the real one, as it is in PbTe and Bi₂Te₃.", "With spin–orbit coupling a gap in r²SCAN+rVV10 is usually too narrow, so it needn't be nearer the real one than the gap without."], "caution": "Some of these results are doubtful; see the notes after them.", "structure": {"cell": {"a": 9.194, "b": 9.843, "c": 10.822, "alpha": 67.88, "beta": 71.73, "gamma": 83.58}, "sites": [["N", "2i", 0.1224, 0.142, 0.1962], ["N", "2i", 0.2683, 0.2307, 0.7271], ["H", "2i", 0.0062, 0.6812, 0.8864], ["H", "2i", 0.1146, 0.4013, 0.6969], ["H", "2i", 0.1709, 0.5054, 0.0928], ["H", "2i", 0.2626, 0.9789, 0.2807], ["H", "2i", 0.2952, 0.5885, 0.6666], ["H", "2i", 0.2907, 0.4943, 0.3553], ["H", "2i", 0.3671, 0.7502, 0.2788], ["H", "2i", 0.4233, 0.5581, 0.0999], ["H", "2i", 0.4368, 0.0747, 0.7519], ["H", "2i", 0.4221, 0.3502, 0.3933], ["H", "2i", 0.4467, 0.5871, 0.8604], ["H", "2i", 0.4511, 0.1507, 0.2663], ["C", "2i", 0.0975, 0.2865, 0.145], ["C", "2i", 0.1965, 0.3895, 0.1336], ["C", "2i", 0.23, 0.3717, 0.7035], ["C", "2i", 0.248, 0.0966, 0.2374], ["C", "2i", 0.3272, 0.3432, 0.1774], ["C", "2i", 0.3317, 0.4756, 0.686], ["C", "2i", 0.3522, 0.1928, 0.2294], ["C", "2i", 0.4105, 0.1896, 0.7332], ["C", "2i", 0.4081, 0.459, 0.3187], ["C", "2i", 0.4353, 0.4487, 0.174], ["C", "2i", 0.4802, 0.4341, 0.6925], ["C", "2i", 0.4814, 0.7128, 0.2835], ["Bi", "2i", 0.0714, 0.0459, 0.7656], ["I", "2i", 0.0173, 0.7321, 0.4686], ["I", "2i", 0.1935, 0.8338, 0.0251], ["I", "2i", 0.3007, 0.9038, 0.599]], "relaxed_in": "r²SCAN+rVV10", "starting_structure": "a measured one from the Crystallography Open Database"}, "values": {"sites": {"N1": {"Vzz_1e21_V_per_m2": -6.01, "asymmetry": 0.12, "isotope": "14N", "quadrupole_coupling_size_MHz": 2.97, "highest_NQR_line_MHz": 2.32}, "N2": {"Vzz_1e21_V_per_m2": -6.0, "asymmetry": 0.12, "isotope": "14N", "quadrupole_coupling_size_MHz": 2.96, "highest_NQR_line_MHz": 2.31}, "H1": {"Vzz_1e21_V_per_m2": 2.71, "asymmetry": 0.09, "isotope": "2H", "quadrupole_coupling_size_MHz": 0.188, "highest_NQR_line_MHz": 0.145}, "H2": {"Vzz_1e21_V_per_m2": 2.68, "asymmetry": 0.09, "isotope": "2H", "quadrupole_coupling_size_MHz": 0.185, "highest_NQR_line_MHz": 0.143}, "H3": {"Vzz_1e21_V_per_m2": 2.73, "asymmetry": 0.07, "isotope": "2H", "quadrupole_coupling_size_MHz": 0.189, "highest_NQR_line_MHz": 0.145}, "H4": {"Vzz_1e21_V_per_m2": 2.72, "asymmetry": 0.09, "isotope": "2H", "quadrupole_coupling_size_MHz": 0.188, "highest_NQR_line_MHz": 0.145}, "H5": {"Vzz_1e21_V_per_m2": 2.7, "asymmetry": 0.07, "isotope": "2H", "quadrupole_coupling_size_MHz": 0.186, "highest_NQR_line_MHz": 0.143}, "H6": {"Vzz_1e21_V_per_m2": 2.6, "asymmetry": 0.03, "isotope": "2H", "quadrupole_coupling_size_MHz": 0.18, "highest_NQR_line_MHz": 0.136}, "H7": {"Vzz_1e21_V_per_m2": 2.74, "asymmetry": 0.08, "isotope": "2H", "quadrupole_coupling_size_MHz": 0.189, "highest_NQR_line_MHz": 0.146}, "H8": {"Vzz_1e21_V_per_m2": 2.63, "asymmetry": 0.03, "isotope": "2H", "quadrupole_coupling_size_MHz": 0.182, "highest_NQR_line_MHz": 0.138}, "H9": {"Vzz_1e21_V_per_m2": 2.73, "asymmetry": 0.09, "isotope": "2H", "quadrupole_coupling_size_MHz": 0.188, "highest_NQR_line_MHz": 0.146}, "H10": {"Vzz_1e21_V_per_m2": 2.62, "asymmetry": 0.03, "isotope": "2H", "quadrupole_coupling_size_MHz": 0.181, "highest_NQR_line_MHz": 0.137}, "H11": {"Vzz_1e21_V_per_m2": 2.62, "asymmetry": 0.03, "isotope": "2H", "quadrupole_coupling_size_MHz": 0.181, "highest_NQR_line_MHz": 0.137}, "H12": {"Vzz_1e21_V_per_m2": 2.7, "asymmetry": 0.08, "isotope": "2H", "quadrupole_coupling_size_MHz": 0.187, "highest_NQR_line_MHz": 0.143}, "C1": {"Vzz_1e21_V_per_m2": 3.58, "asymmetry": 0.65}, "C2": {"Vzz_1e21_V_per_m2": 3.4, "asymmetry": 0.06}, "C3": {"Vzz_1e21_V_per_m2": 3.77, "asymmetry": 0.68}, "C4": {"Vzz_1e21_V_per_m2": 3.79, "asymmetry": 0.65}, "C5": {"Vzz_1e21_V_per_m2": 4.55, "asymmetry": 0.18}, "C6": {"Vzz_1e21_V_per_m2": 3.54, "asymmetry": 0.01}, "C7": {"Vzz_1e21_V_per_m2": 3.62, "asymmetry": 0.01}, "C8": {"Vzz_1e21_V_per_m2": 3.75, "asymmetry": 0.65}, "C9": {"Vzz_1e21_V_per_m2": -1.2, "asymmetry": 0.85}, "C10": {"Vzz_1e21_V_per_m2": -1.03, "asymmetry": 0.83}, "C11": {"Vzz_1e21_V_per_m2": 4.71, "asymmetry": 0.15}, "C12": {"Vzz_1e21_V_per_m2": 3.52, "asymmetry": 0.03}, "Bi": {"Vzz_1e21_V_per_m2": 37.6, "asymmetry": 0.04, "Vzz_axis": "towards a neighbouring N", "isotope": "209Bi", "quadrupole_coupling_size_MHz": 383, "highest_NQR_line_MHz": 63.9}, "I1": {"Vzz_1e21_V_per_m2": 52.8, "asymmetry": 0.05, "isotope": "127I", "quadrupole_coupling_size_MHz": 878, "highest_NQR_line_MHz": 263}, "I2": {"Vzz_1e21_V_per_m2": -19.9, "asymmetry": 0.31, "isotope": "127I", "quadrupole_coupling_size_MHz": 332, "highest_NQR_line_MHz": 97.7}, "I3": {"Vzz_1e21_V_per_m2": 51.1, "asymmetry": 0.04, "isotope": "127I", "quadrupole_coupling_size_MHz": 850, "highest_NQR_line_MHz": 255}}}, "ground_state": {"method": "r²SCAN+rVV10", "program": "dft", "energy_above_hull_meV_per_atom": 170, "magnetic_order": "none"}, "notes_on_the_results": {"notes": ["By Löwdin's projections, Bi's p orbital along the axis of Vzz holds 0.60 electrons, and the two across it 0.77 each on average. These counts move charge from anions to cations, so they compare only between sites with like neighbours, and to about 0.03 electron. In our tests an imbalance of under 0.2 electron followed the gradient poorly.", "Where the asymmetry is near 1, Vzz's sign and axis say little.", "The remaining notes are on the crystal's structure and ground state.", "The ground state's band edges weren't searched for again with spin–orbit coupling, so its gap with that may be too wide."]}, "run_times": {"this_property": ["r²SCAN+rVV10 single point with electric field gradients (60 atoms, 48 k-points, 800 eV cutoff): 1.8 min on 16 vCPUs (AMD EPYC).", "r²SCAN+rVV10 single point (60 atoms, 48 k-points): 85 s on 16 vCPUs (AMD EPYC).", "Together these used 51 vCPU-minutes."]}}